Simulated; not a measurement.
{"formula": "Sc4Pt3Al16", "space_group": "P4/mmm", "property": "orbital make-up of the electronic states", "method": {"name": "r²SCAN, with Löwdin's projections of the states", "program": "our DFT code", "known_error": "In our tests on 61 crystals, our DFT code and VASP agreed within 0.05 eV on a centre and 1 point on a share nine times in ten, but another choice of orbitals often changes a share by 10 to 60% of itself, and typically moves a centre by 0.1 eV, or by 0.3 for an early metal's d and 0.7 for a metal's p."}, "notes": ["Our DFT code projects the states on free atoms' orbitals, made orthogonal by Löwdin's method, and our own script averages over energy, so counts and shares are approximate.", "A shell's centre is the mean energy of the middle 80% of its filled states, over all its element's atoms, and its marks are the means around their 10% and 90% points. Its count includes its share of the bonds, so a formally empty shell has one too.", "Energies are from the Fermi level, and states are counted down to −12 eV, or −17 for Sc 3d and Al 3p. A shell may have gaps between its marks, so its centre is a mean and needn't be a level. Weight in a distant band can pull a mark far out, and the centre too.", "Densities of states are of both spins, and are converged to about 5%, except beside narrow peaks and in dips. Those at the Fermi level are averaged over about 0.1 eV, so beside a steep edge they take in its tail.", "The rest of the states lies in shells that aren't named, such as most elements' outer s, or in no orbital, as between the atoms. Most metals' empty p shells aren't projected on, so their neighbours' counts and shares take in part of that weight.", "The d shell of Sc is wide enough to take in part of the neighbours' states, so its weight in the filled states and at the Fermi level can be too high.", "These states are calculated without spin–orbit coupling, which would split Pt 5d."], "values": {"filled_shells": {"Sc 3d": {"electrons_per_atom": 2.1, "centre_eV": -2.29, "lower_mark_eV": -5.7, "upper_mark_eV": -0.5}, "Pt 5d": {"electrons_per_atom": 9.0, "centre_eV": -5.19, "lower_mark_eV": -6.5, "upper_mark_eV": -3.2}, "Al 3p": {"electrons_per_atom": 2.2, "centre_eV": -3.99, "lower_mark_eV": -8.0, "upper_mark_eV": -1.2}}, "states_at_the_fermi_level_per_eV_per_atom": 0.2, "mean_states_per_eV_per_atom_in_ranges_from_the_fermi_level": {"−1.5 to 0 eV": 0.27, "−0.3 to 0 eV": 0.19, "0 to 0.3 eV": 0.29, "0 to 1.5 eV": 0.48}, "shares_at_the_fermi_level_percent": {"Al 3p": 41, "Sc 3d": 35, "Pt 5d": 6, "the rest": 19}, "states_at_the_fermi_level_per_eV_per_atom_of_its_element": {"Sc 3d": 0.4, "Pt 5d": 0.086, "Al 3p": 0.12}}, "structure": {"cell": {"a": 6.032, "c": 10.938}, "sites": [["Sc", "4i", 0, 0.5, 0.1884], ["Pt", "1a", 0, 0, 0], ["Pt", "2e", 0, 0.5, 0.5], ["Al", "2g", 0, 0, 0.2238], ["Al", "2h", 0.5, 0.5, 0.1956], ["Al", "4j", 0.2858, 0.2858, 0], ["Al", "8r", 0.2545, 0.2545, 0.3727]], "relaxed_in": "r²SCAN", "starting_structure": "a calculated one from the Alexandria database"}, "ground_state": {"method": "r²SCAN", "program": "our DFT code", "energy_above_hull_meV_per_atom": 68, "magnetic_order": "none"}, "notes_on_the_results": {"notes": ["Within 1.5 eV of the Fermi level the density of states, per eV and atom and averaged over about 0.1 eV, is highest (0.70) at the upper end of that range. Within 1.5 eV of the Fermi level it is lowest (0.19) at −0.15 eV."]}, "run_times": {"this_property": ["Our DFT code, r²SCAN single point with density of states (23 atoms, 144 k-points, 726-point k-mesh for the density of states): 29 s on 16 vCPUs (AMD EPYC)."]}}